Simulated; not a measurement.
{"formula": "AlN", "space_group": "Fm-3m", "property": "point defect", "of": {"defect": "C on N's site"}, "method": {"name": "r²SCAN supercell at one k-point, searched from several starting structures in PBEsol, corrected for its size, and set against HSE06's band edges", "program": "VASP 6.6.1, with our DFT code for the band edges and the permittivity, and pydefect 0.10.1 for the correction", "known_error": "Twenty-four acceptors' levels were 0.26 eV from measured ones on average, and mostly too deep; formation energies were 0.5 eV off for Schottky and Frenkel pairs, nearly all in halides, and a like calculation of neutral oxygen vacancies was 0.8 eV off."}, "notes": ["Aligned by the mean electrostatic potential, HSE06's valence-band top lies 0.67 eV below r²SCAN's, and its conduction-band bottom 0.14 eV below r²SCAN's, whose gap is 5.53 eV with the supercell's settings. Unless it is said below, a deep level stays put while those edges move, so its depth changes by that edge's shift.", "Each charge's spin was chosen at a k-point that splits degenerate levels, and in PBEsol unless another came close there, so a higher one may be the true one. Only the nearest neighbours are listed, so longer bonds may be left out. HSE06 often makes so wide a gap too narrow, by a few tenths of an eV or, in the widest, by over 2 eV, so levels may lie further from one edge or both than is given, and one just inside the true gap may be missed. The edges' error also passes into the formation energies of charged states, and of those with a shallow or localised carrier.", "The remaining notes are on the crystal's structure and ground state.", "A real form can lie above another if it is made at high pressure or temperature. DFT can also misrank two forms, as r²SCAN puts rutile above anatase, and hcp Co above bcc.", "The gap in r²SCAN is typically 20 to 30% too narrow, by our tests."], "caution": "Some of these results are doubtful; see the notes after them.", "structure": {"cell": {"a": 4.038}, "sites": [["Al", "4a", 0, 0, 0], ["N", "4b", 0.5, 0.5, 0.5]], "relaxed_in": "r²SCAN", "starting_structure": "a calculated one from the Materials Project"}, "values": {"host_band_gap_eV": 6.06, "stable_charges": null, "transition_levels": [{"charges": "+1/0", "above_valence_band_eV": null, "below_conduction_band_eV": null}, {"charges": "0/-1", "above_valence_band_eV": 1.08, "below_conduction_band_eV": 4.98}], "formation_energy_with_fermi_level_at_valence_band_top_eV": {"+1": null, "0": 2.32, "-1": 3.4}, "formation_energy_with_fermi_level_in_mid_gap_eV": 0.37, "growth_for_these_energies": {"favours_the_defect": "most", "chemical_potentials_from_elements_at_0_K_eV": {"C": 0.0, "N": -2.54}, "in_equilibrium_with": ["elemental C", "solid Al₄C₃ from the Materials Project"]}, "unpaired_electrons": {"+1": 2, "0": 1, "-1": 0}, "capture_of_a_carrier": {"charge_before": 0, "captures": "electron", "zero_phonon_line_eV": 4.98, "relaxation_energy_eV": null, "mean_phonon_energy_meV": null, "huang_rhys_factor": null, "classical_barrier_to_nonradiative_capture_eV": null, "emission_peak_if_radiative_eV": null, "emission_width_at_300_K_eV": null}}, "ground_state": {"method": "r²SCAN", "program": "our DFT code", "energy_above_hull_meV_per_atom": 169, "magnetic_order": "none"}, "notes_on_the_results": {"notes": ["Charges from +3 to −1 were calculated, in a supercell of 78 atoms whose images lie 9.5 Å apart. There, at one mean-value k-point, away from Γ, VASP relaxed 17 defect structures with PBEsol, and then, with r²SCAN, the best at each charge that the defect held. A relaxation stops, often at its first step in the second functional, once it is predicted to gain under 4 meV more in the first or 8 meV in the second, and that gain is counted. One that runs out of steps may have up to 50 meV left. The size correction (after Kumagai and Oba) uses a static permittivity of 17.9.", "It isn't clear whether one of its orbitals shifts with a band edge from r²SCAN to HSE06, which leaves its level (+2/+1) unsettled.", "At a charge of −1, it has 6 Al at 1.99 Å, where N had 6 Al at 2.02 Å. At a charge of 0, with one unpaired electron and 42% of the atoms' spin on one C, it has 6 Al at 2.04 Å, where N had 6 Al at 2.02 Å. At a charge of +1, with two unpaired electrons and 37% of the atoms' spin on one C, it has 6 Al at 2.06 to 2.09 Å, where N had 6 Al at 2.02 Å. At a charge of +2, with three unpaired electrons and 34% of the atoms' spin on one C, it has 6 Al at 2.10 Å, where N had 6 Al at 2.02 Å.", "At a charge of 0 the defect can capture an electron from the conduction-band bottom, which frees 4.98 eV. The energy that the atoms then give to phonons is too sensitive to the small forces that were left on the initial structure, so it isn't given, and nor is what follows from it. Any error in HSE06's gap passes into these energies.", "This method gives each carrier all of its band edge's move from r²SCAN to HSE06, or none of it, though a carrier may really take a part. Carriers that several atoms near the defect share are given none, which may leave the calculated state too low at a charge of +3, +2, +1 and 0. So the energy at a charge of +3, +2 or +1 turns on that, and isn't settled. That leaves the list of stable charges and the levels (+2/+1) and (+1/0) unsettled.", "The energy at a charge of +2 turns on whether one of its orbitals shifts with a band edge from r²SCAN to HSE06, so neither that nor its levels are settled. Whether a charge more positive than +1 is stable isn't known, since that turns on an energy that this method can't give.", "These numbers aren't settled, and are only for information. The charges that came out stable are +2, +1, 0 and −1. With the Fermi level at the valence-band top, the formation energy came out at 2.43 eV at a charge of +3, 1.11 eV at +2 and 1.57 eV at +1. Counted from the valence-band top, the runs put the level (+2/+1) at 0.46 eV and the level (+1/0) at 0.75 eV.", "N₂ is taken as no richer than at 1000 K and 1 bar, and all else is at 0 K. With the Fermi level less than 2.66 eV below the conduction-band bottom its energy is below zero, so it would form until it had pushed the Fermi level back.", "The remaining notes are on the crystal's structure and ground state.", "The crystal lies 169 meV per atom above another structure of this formula, a measured one (COD 9008860) in space group P6_3mc."]}, "run_times": {"this_property": ["Our DFT code, r²SCAN single point (2 atoms, 8×8×8 k-mesh): 4 s on 4 vCPUs (Intel Xeon).", "Our DFT code, HSE06 single point with band energies (2 atoms, 7×7×7 k-mesh, bands at 1 k-point): 4 s on 16 vCPUs (AMD EPYC).", "Our DFT code, r²SCAN single point with band energies (2 atoms, 10×10×10 k-mesh, bands at 4 k-points): 2 s on 4 vCPUs (AMD EPYC).", "Our DFT code, r²SCAN DFPT Γ-point phonons, permittivity and Born charges with their ground state (2 atoms, 8×8×8 k-mesh, further k-points of its own for the field's response): 5 s on 4 vCPUs (AMD EPYC).", "pydefect, finite-size charge corrections, 25 runs: 2 to 3 s each on 4 vCPUs (AMD EPYC), summing to 57 s.", "Its runs, timed or not, include those on the perfect crystal, and any on an element, but not those behind its hull of competing phases."]}}